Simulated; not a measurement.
{"formula": "C10H14F6N2O4V2", "space_group": "P-1", "property": "band gap", "method": {"name": "HSE06, without phonons or spin–orbit coupling", "program": "dft", "known_error": "In our tests on seven magnetic oxides of Ti or V, HSE06's gap was 0.9 to 2.2 eV wider than the measured one."}, "notes": ["HSE06 can hold up moments and open a false gap in a compound that is really a metal, as many with one d electron or a mixed valence are.", "Excitations within a partly filled d shell can absorb light far below this gap.", "Coordinates of k are in the reciprocal axes of the conventional cell.", "The remaining notes are on the crystal's structure and ground state.", "r²SCAN+rVV10 can choose the wrong magnetic order, or give one to a crystal that really has none."], "caution": "The crystal's structure or ground state is in some doubt; see the notes after the results.", "values": {"band_gap_eV": 2.54, "gap_type": "direct", "valence_top_at": "zone-boundary point k = (0.5, 0, 0)", "conduction_bottom_at": "zone-boundary point k = (0.5, 0, 0)", "least_direct_gap_eV": 2.54, "sizes_of_the_largest_moments_within_atomic_spheres_μB": {"V": 0.72, "O": 0.1}}, "structure": {"cell": {"a": 5.456, "b": 7.158, "c": 9.331, "alpha": 101.96, "beta": 98.72, "gamma": 95.44}, "sites": [["N", "2i", 0.0148, 0.1631, 0.221], ["H", "2i", 0.0255, 0.0613, 0.2866], ["H", "2i", 0.1077, 0.2355, 0.5758], ["H", "2i", 0.2704, 0.7223, 0.6851], ["H", "2i", 0.2505, 0.3993, 0.5061], ["H", "2i", 0.2968, 0.477, 0.8387], ["H", "2i", 0.3076, 0.2889, 0.9613], ["H", "2i", 0.3047, 0.0562, 0.1271], ["V", "2i", 0.4152, 0.794, 0.3723], ["C", "2i", 0.0034, 0.4281, 0.0464], ["C", "2i", 0.1511, 0.711, 0.7663], ["C", "2i", 0.1609, 0.577, 0.853], ["C", "2i", 0.1751, 0.2939, 0.0371], ["C", "2i", 0.1773, 0.1636, 0.1267], ["O", "2i", 0.2563, 0.2749, 0.5354], ["O", "2i", 0.4359, 0.719, 0.2006], ["F", "2i", 0.0861, 0.8742, 0.345], ["F", "2i", 0.2598, 0.5844, 0.4348], ["F", "2i", 0.4246, 0.9441, 0.6025]], "relaxed_in": "r²SCAN+rVV10", "starting_structure": "a measured one from the Crystallography Open Database"}, "ground_state": {"method": "r²SCAN+rVV10", "program": "dft", "energy_above_hull_meV_per_atom": 145, "band_gap_eV": 0.53, "magnetic_order": "ferromagnetic", "kind_of_order_is_decided_in_this_method": false}, "notes_on_the_results": {"notes": ["Both edges belong to the majority spin.", "The remaining notes are on the crystal's structure and ground state.", "The magnetic order is undecided, since the lowest states are too close to rank with confidence."]}, "run_times": {"this_property": ["HSE06 single point with band energies (38 atoms, 24 k-points, bands at 4 k-points, spin-polarised): 54 s on 16 vCPUs (AMD EPYC)."]}}